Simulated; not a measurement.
{"formula": "Sc4TeSe2", "space_group": "Cmcm", "property": "Bader charges", "method": {"name": "r²SCAN, with Bader's analysis of the density", "program": "our DFT code", "known_error": "In our tests on over 100 crystals, our DFT code's and VASP's mean charges of an element differed by 0.01 e in the median, and by about 0.3 e at most, in perchlorates, where our DFT code's match a calculation with all the electrons."}, "notes": ["Sites are numbered by element in the order of the structure's list, and are given only where an element's atoms differ by 0.05 e or more.", "A Bader charge is not an oxidation state: in a salt it's usually smaller, and in an alloy it also counts how the atoms share the space.", "Our own script averages the atoms' charges, and gives any maximum of the density on a bond between two like atoms of a non-metal or metalloid to those atoms.", "Electrons between the atoms, as in an electride, count as an atom's unless the density has a maximum there.", "The values leave out spin–orbit coupling."], "structure": {"cell": {"a": 3.825, "b": 12.649, "c": 12.859}, "sites": [["Sc", "4a", 0, 0, 0], ["Sc", "4c", 0, 0.4232, 0.25], ["Sc", "8f", 0, 0.2722, 0.6241], ["Te", "4c", 0, 0.0975, 0.25], ["Se", "8f", 0, 0.3627, 0.0583]], "relaxed_in": "r²SCAN", "starting_structure": "a calculated one from the Alexandria database"}, "values": {"mean_charges_e": {"Sc": 1.3, "Te": -1.72, "Se": -1.74}, "charges_of_unlike_sites_e": {"Sc1": 1.48, "Sc2": 1.34, "Sc3": 1.18}, "mean_basin_volumes_Å3": {"Sc": 14.2, "Te": 39.5, "Se": 29.7}}, "ground_state": {"method": "r²SCAN", "program": "our DFT code", "energy_above_hull_meV_per_atom": 73, "magnetic_order": "none"}, "run_times": {"this_property": ["Our DFT code, r²SCAN single point with Bader charges (14 atoms, 324 k-points): 18 s on 16 vCPUs (AMD EPYC)."]}}